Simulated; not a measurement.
{"formula": "BaCu(SeO3)2", "space_group": "C2/c", "property": "phonon spectrum", "method": {"name": "harmonic phonons by finite displacements in r²SCAN", "program": "The DFT code for the forces and phonopy 4.13 for the dynamical matrices, with our own scripts for the force constants, their interpolation and the sums", "known_error": "In our tests of r²SCAN on magnetic insulators, mostly with a U, the highest optical frequency at Γ, without any longitudinal shift, was typically 1% from the measured one and at worst 35% (17 crystals), and the entropy, which lacks the spins' part, up to 22% too low (4). Those tests had phonopy's usual interpolation, and not this one, which hasn't been tested against measurement. It's least sure for the softest sound waves, which it can make too stiff or too soft, and so for the displacements, above all in layers, chains or molecules."}, "notes": ["Its magnetic state has less symmetry than its space group, as has any distortion that comes with it, which can split modes, and where it makes two kinds of one named point, the softer is listed.", "The LO–TO splitting is from Born charges and ε∞ found by perturbation theory with PBEsol+U, on the crystal as relaxed in PBEsol+U, with a U of 7 eV on Cu, so the longitudinal modes and the highest frequency are less sure than the rest.", "On a superlattice under 10 Å across the displacements may be off by 5% or more, since it has few of the long waves on which they rest.", "The sums over the modes are given whether or not the crystal survives to each temperature, and leave out anharmonicity, thermal expansion and the spins' part.", "An instability between the calculated wavevectors could be missed, as could a weak one to a uniform strain.", "The Debye temperature is that of a Debye spectrum with the same mean frequency, and can lie far from the usual one, which rests on the sound waves.", "Wavevectors q are in the reciprocal axes of the conventional cell.", "The remaining notes are on the crystal's structure and ground state.", "r²SCAN can choose the wrong magnetic order, or give one to a crystal that really has none."], "caution": "The crystal's structure or ground state is in some doubt; see the notes after the results.", "values": {"has_imaginary_modes": false, "highest_frequency_cm-1": 841, "optical_frequencies_at_gamma_cm-1": [31, 49, 50, 53, 73, 76, 77, 78, 86, 93, 108, 112, 112, 117, 119, 138, 140, 146, 152, 156, 157, 179, 183, 218, 231, 235, 243, 271, 281, 282, 284, 301, 315, 354, 361, 362, 364, 426, 429, 488, 490, 528, 529, 540, 559, 655, 655, 659, 661, 724, 760, 760, 762, 814, 839, 840, 840], "frequencies_at_zone_boundary_cm-1": {"q = (0, 0, 1/2)": [18, 18, 28, 28, 48, 48, 60, 60, 71, 71, 80, 80, 105, 105, 115, 115, 117, 117, 141, 141, 153, 153, 162, 162, 182, 182, 223, 223, 240, 240, 275, 275, 283, 283, 312, 312, 360, 360, 363, 363, 428, 428, 489, 489, 528, 528, 558, 558, 655, 655, 661, 661, 758, 758, 762, 762, 839, 839, 840, 840], "q = (1, 0, 0)": [38, 39, 50, 62, 71, 71, 76, 77, 93, 95, 102, 103, 106, 107, 111, 119, 121, 124, 126, 129, 138, 139, 146, 154, 179, 180, 212, 219, 231, 233, 268, 280, 281, 284, 298, 303, 356, 363, 373, 374, 434, 436, 497, 499, 520, 532, 547, 558, 663, 664, 671, 672, 742, 752, 769, 775, 818, 820, 822, 823], "q = (1/2, 1/2, 0)": [38, 43, 49, 55, 62, 74, 80, 82, 83, 87, 95, 97, 99, 106, 111, 112, 126, 134, 136, 138, 186, 187, 200, 202, 203, 206, 216, 218, 224, 233, 246, 250, 272, 277, 292, 293, 340, 344, 370, 374, 465, 476, 486, 498, 499, 507, 542, 548, 678, 698, 704, 722, 729, 745, 762, 777, 814, 820, 820, 824], "q = (1/2, 1/2, 1/2)": [39, 44, 47, 56, 64, 72, 73, 82, 90, 91, 95, 95, 101, 101, 111, 115, 128, 128, 138, 138, 186, 187, 201, 202, 204, 206, 216, 218, 224, 233, 248, 248, 272, 278, 292, 292, 340, 343, 371, 374, 466, 475, 487, 497, 500, 505, 543, 548, 678, 698, 704, 722, 729, 742, 767, 774, 814, 820, 822, 824], "q = (1, 0, 1/2)": [39, 39, 58, 58, 70, 70, 72, 72, 98, 98, 100, 100, 108, 108, 114, 114, 125, 125, 126, 126, 138, 138, 151, 151, 180, 180, 215, 215, 232, 232, 274, 274, 282, 282, 302, 302, 360, 360, 373, 373, 435, 435, 498, 498, 525, 525, 553, 553, 663, 663, 671, 671, 746, 746, 773, 773, 818, 819, 822, 822]}, "dispersion_cm-1": {"(ζ, 0, 0)": {"ζ = 0": [0, 0, 0, 31, 49, 50, 53, 73, 76, 79, 82, 86, 93, 108, 112, 117, 119, 119, 138, 142, 146, 156, 157, 164, 181, 183, 218, 231, 235, 246, 271, 281, 282, 285, 315, 316, 354, 361, 362, 364, 426, 429, 488, 497, 528, 529, 543, 559, 655, 655, 661, 665, 760, 760, 762, 765, 814, 839, 840, 840], "ζ = 1/2*": [29, 35, 47, 49, 55, 59, 60, 77, 84, 87, 89, 100, 102, 106, 112, 117, 119, 121, 129, 137, 142, 148, 155, 156, 179, 180, 218, 218, 236, 239, 270, 277, 282, 283, 305, 310, 355, 362, 368, 369, 431, 434, 493, 498, 523, 531, 546, 561, 658, 659, 666, 669, 738, 759, 766, 777, 816, 826, 831, 831], "ζ = 1": [38, 39, 50, 62, 71, 71, 76, 77, 93, 95, 102, 103, 106, 107, 111, 119, 121, 124, 126, 129, 138, 139, 146, 154, 179, 180, 212, 219, 231, 233, 268, 280, 281, 284, 298, 303, 356, 363, 373, 374, 434, 436, 497, 499, 520, 532, 547, 558, 663, 664, 671, 672, 742, 752, 769, 775, 818, 820, 822, 823]}, "(0, ζ, 0)": {"ζ = 0": [0, 0, 0, 31, 49, 50, 53, 73, 77, 79, 86, 90, 93, 108, 112, 112, 117, 120, 138, 140, 146, 152, 156, 157, 179, 184, 218, 231, 236, 243, 271, 281, 284, 301, 301, 315, 354, 362, 364, 375, 426, 429, 488, 490, 528, 529, 540, 560, 655, 655, 659, 724, 743, 760, 762, 785, 814, 839, 840, 840], "ζ = 1/2*": [42, 43, 51, 63, 67, 75, 76, 78, 82, 91, 93, 97, 98, 106, 109, 116, 126, 131, 135, 139, 185, 186, 199, 203, 204, 206, 214, 217, 229, 229, 243, 248, 276, 279, 291, 293, 339, 345, 370, 376, 468, 475, 489, 496, 498, 506, 543, 547, 687, 689, 715, 716, 731, 741, 761, 777, 814, 818, 824, 824], "ζ = 1": [38, 39, 50, 62, 71, 71, 76, 77, 93, 95, 102, 103, 106, 107, 111, 119, 121, 124, 126, 129, 138, 139, 146, 154, 179, 180, 212, 219, 231, 233, 268, 280, 281, 284, 298, 303, 356, 363, 373, 374, 434, 436, 497, 499, 520, 532, 547, 558, 663, 664, 671, 672, 742, 752, 769, 775, 818, 820, 822, 823]}, "(0, 0, ζ)": {"ζ = 0": [0, 0, 0, 31, 49, 50, 53, 73, 76, 77, 79, 86, 93, 108, 112, 113, 117, 119, 138, 146, 152, 156, 157, 163, 182, 183, 218, 231, 235, 243, 271, 281, 282, 284, 308, 315, 359, 361, 362, 364, 426, 429, 488, 490, 528, 529, 557, 559, 655, 655, 661, 661, 757, 760, 760, 762, 838, 839, 840, 840], "ζ = 1/4*": [9, 14, 25, 27, 41, 53, 59, 70, 71, 74, 79, 81, 100, 107, 113, 115, 117, 119, 138, 144, 152, 155, 160, 163, 182, 183, 219, 227, 237, 242, 272, 279, 282, 284, 309, 314, 359, 361, 363, 364, 427, 429, 488, 490, 528, 529, 558, 559, 655, 655, 661, 661, 757, 759, 761, 762, 839, 839, 840, 840], "ζ = 1/2": [18, 18, 28, 28, 48, 48, 60, 60, 71, 71, 80, 80, 105, 105, 115, 115, 117, 117, 141, 141, 153, 153, 162, 162, 182, 182, 223, 223, 240, 240, 275, 275, 283, 283, 312, 312, 360, 360, 363, 363, 428, 428, 489, 489, 528, 528, 558, 558, 655, 655, 661, 661, 758, 758, 762, 762, 839, 839, 840, 840]}}, "density_of_states": {"bin_width_cm-1": 50, "percent_of_modes": [5, 15, 15, 8, 9, 8, 2, 5, 2, 5, 6, 1, 0, 5, 4, 4, 7]}, "mean_frequency_cm-1": 332, "mean_frequency_by_element_cm-1": {"Ba": 91, "Cu": 211, "Se": 250, "O": 420}, "debye_temperature_of_the_mean_frequency_K": 638, "widest_gap_cm-1": 88, "branch_groups": [{"branches": 36, "range_cm-1": [0, 321], "kinetic_energy_percent": {"O": 43, "Se": 25, "Ba": 17, "Cu": 15}}, {"branches": 4, "range_cm-1": [339, 378], "kinetic_energy_percent": {"O": 89}}, {"branches": 6, "range_cm-1": [426, 532], "kinetic_energy_percent": {"O": 84, "Se": 11}}, {"branches": 2, "range_cm-1": [540, 567], "kinetic_energy_percent": {"O": 78, "Cu": 12, "Se": 10}}, {"branches": 8, "range_cm-1": [655, 788], "kinetic_energy_percent": {"O": 84, "Se": 15}}, {"branches": 4, "range_cm-1": [813, 841], "kinetic_energy_percent": {"O": 87, "Se": 13}}], "zero_point_energy_meV_per_atom": 61.8, "vibrational_free_energy_meV_per_atom": {"50 K": 61, "100 K": 58, "200 K": 44, "298 K": 22, "600 K": -83, "1000 K": -277}, "vibrational_entropy_J_per_K_mol_atoms": {"50 K": 3.3, "100 K": 8.9, "200 K": 18.1, "298 K": 25.2, "600 K": 40.3, "1000 K": 52.4}, "isochoric_heat_capacity_J_per_K_mol_atoms": {"50 K": 5.6, "100 K": 10.6, "200 K": 16.2, "298 K": 19.4, "600 K": 23.1, "1000 K": 24.2}, "isochoric_specific_heat_at_298_K_J_per_g_K": 0.426, "mean_on_site_force_constant_N_per_m": {"Ba": 83, "Cu": 234, "Se": 553, "O": 225}, "rms_displacement_along_one_axis_at_298_K_Å": {"Ba": 0.113, "Cu": 0.112, "Se": 0.109, "O": 0.139}, "rms_displacement_along_one_axis_at_0_K_Å": {"Ba": 0.041, "Cu": 0.045, "Se": 0.043, "O": 0.067}, "rms_displacement_by_axis_at_298_K_Å": {"Ba": {"a": 0.12, "b": 0.121, "c": 0.097}, "Cu": {"a": 0.137, "b": 0.09, "c": 0.103}, "Se": {"a": 0.123, "b": 0.103, "c": 0.101}, "O": {"a": 0.164, "b": 0.128, "c": 0.119}}}, "structure": {"cell": {"a": 8.15, "b": 5.156, "c": 15.831, "beta": 90.69}, "sites": [["Ba", "4e", 0, 0.0232, 0.25], ["Cu", "4a", 0, 0, 0], ["Se", "8f", 0.1397, 0.4941, 0.4099], ["O", "8f", 0.0253, 0.2875, 0.0794], ["O", "8f", 0.0414, 0.2118, 0.9034], ["O", "8f", 0.1827, 0.4538, 0.3073]], "relaxed_in": "r²SCAN", "starting_structure": "a measured one from the Crystallography Open Database"}, "ground_state": {"method": "r²SCAN", "program": "dft", "energy_above_hull_meV_per_atom": 0, "magnetic_order": "antiferromagnetic"}, "notes_on_the_results": {"notes": ["The force constants are from frozen waves at 8 distinct wavevectors, on a superlattice that is at least 9 Å across. One 10.5 Å across wasn't run, since it might have passed our limits on one calculation's memory, time or number of runs. One further wave was calculated apart, and the interpolation doesn't use it.", "For the interpolation, each force constant, apart from the dipoles' part, which is summed by Ewald's method, is shared among its pair's periodic images, with weights that fall as the seventh power of their distance, and the shares are then adjusted to meet Born and Huang's conditions of rotational invariance and zero stress. That leaves the modes at the superlattice's own wavevectors as they were calculated.", "Calculated apart, the lowest mode is 26 cm⁻¹ at q = (1/2, 0, 1/4), where the interpolation gives 24.", "The optical frequencies at Γ are without the shift of the longitudinal modes, which takes none above the highest.", "The zone's boundary is listed only where a wave doubles the cell. The softest mode there has 34% of its kinetic energy on Ba, 33% on Se, 22% on O and 11% on Cu, and moves the atoms mostly along a.", "The forces are those of its calculated antiferromagnetic order at 0 K.", "The dispersion's lines are in the reciprocal axes of the conventional cell, and run from Γ up to the wave that doubles the primitive cell. A point with * is interpolated, which is least sure for the lowest branches, and can make a real mode imaginary, or an imaginary one real. At ζ = 0 the longitudinal modes have their shift for that direction. On a superlattice under 10 Å across, a low mode with * can be off by half or more, as one was in our test of HfVGe. The moments make some equivalent directions unlike. Each line is only one of those, and its indices don't say which.", "The remaining notes are on the crystal's structure and ground state.", "Without a U, the gap in r²SCAN of a compound with moments on an open d shell can be several times too narrow."]}, "run_times": {"this_property": ["r²SCAN single point, 319 runs (spin-polarised): from 38 s (40 atoms, 48 k-points) to 6.2 min (160 atoms, 12 k-points) on 16 vCPUs (AMD EPYC), summing to 11 h.", "PBEsol+U single point, 3 runs (40 atoms, spin-polarised): from 13 s (16 k-points) to 50 s (64 k-points) on 16 vCPUs (AMD EPYC), summing to 81 s.", "PBEsol+U search for the lowest filling of the orbitals (40 atoms, 6 k-points, spin-polarised, light settings): 46 s on 4 vCPUs (AMD EPYC).", "PBEsol+U relaxation (40 atoms, 16 k-points, spin-polarised, 8 steps): 38 s on 16 vCPUs (AMD EPYC).", "PBEsol+U single point with band energies, 2 runs (40 atoms, 64 k-points, spin-polarised): 74 s (bands at 59 k-points) and 1.9 min (bands at 73 k-points) on 16 vCPUs (AMD EPYC).", "PBEsol+U DFPT permittivity and Born charges with their ground state (40 atoms, 24 k-points, 6×6×6 k-mesh for the field's response in a reduced basis, spin-polarised): 33 min on 32 vCPUs (Intel Xeon).", "phonopy, phonon spectrum and thermal properties from given force constants (20 atoms): 8 s on 4 vCPUs (AMD EPYC).", "phonopy, phonon spectrum and thermal properties from given force constants (20 atoms): 92 s on 1 vCPU (Intel Xeon).", "phonopy, phonon density of states from given force constants (20 atoms): 31 s on 1 vCPU (Intel Xeon).", "phonopy, phonon dispersion from given force constants (20 atoms): 1 s on 1 vCPU (Intel Xeon).", "Together these used 192 vCPU-hours."]}}